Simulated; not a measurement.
{"formula": "Na5Eu4Si4O16F", "space_group": "I-4", "property": "magnetic ground state among collinear orders", "method": {"name": "r²SCAN", "program": "dft", "known_error": "On compounds whose moments are Eu's in our tests, it told rightly whether a magnet has a net moment or is an antiferromagnet in 40 of 65, gave a net moment to 25 of the 51 antiferromagnets, and gave moments to all 6 that have no magnetic order. Its competing phases and elements may have used one too. Put on one zero, their energies agreed within 0.13 meV per atom in nine of ten, but about one magnetic run in fifty ended in another state."}, "notes": ["The moments are spins alone, and a site's is that within a sphere whose radius is about 0.4 of its atom's shortest bond.", "A label such as O4 counts that element's sites, in the structure's order.", "r²SCAN puts Eu's filled 4f levels too high, which narrows the gap of a compound of divalent Eu or closes it, and its volume can be 5% too small. It also binds trivalent Eu too weakly, by about 0.6 eV for each Eu atom beyond its usual error, in our test against measurement.", "Beside the open 4f shell of trivalent Ce, Eu or Yb, the gap in r²SCAN usually opens at the 4f levels, and was 4 to 8 times too narrow in our tests on five oxides."], "caution": "Some of these results are doubtful; see the notes after them.", "values": {"magnetic_order": "ferromagnetic", "kind_of_order_is_decided_in_this_method": false, "net_moment_μB_per_formula_unit": 24.0, "magnetisation_T": 0.74, "site_moments_μB": {"Eu": 5.95, "O4": -0.05}, "list_of_orders": [{"order": "parallel spins", "energy_meV_per_magnetic_atom": 0}, {"order": "spins opposed in half of the Eu–Eu pairs at 3.62 Å, none at 4.45 Å and all at 5.10 Å", "energy_meV_per_magnetic_atom": 0.8}, {"order": "spins opposed in all of the Eu–Eu pairs at 3.62 Å, none at 4.45 Å and none at 5.10 Å", "energy_meV_per_magnetic_atom": 1.4}, {"order": "spins opposed in half of the Eu–Eu pairs at 3.62 Å, half at 4.45 Å and half at 5.10 Å", "energy_meV_per_magnetic_atom": 2.5}]}, "structure": {"cell": {"a": 11.755, "c": 5.463}, "sites": [["Na", "2a", 0, 0, 0], ["Na", "8g", 0.0883, 0.3932, 0.4879], ["Eu", "8g", 0.1166, 0.817, 0.4741], ["Si", "8g", 0.1019, 0.2483, 0.9887], ["O", "8g", 0.0325, 0.2083, 0.7458], ["O", "8g", 0.0491, 0.1889, 0.2312], ["O", "8g", 0.1066, 0.3863, 0.0168], ["O", "8g", 0.2045, 0.7677, 0.0659], ["F", "2b", 0, 0, 0.5]], "relaxed_in": "r²SCAN", "starting_structure": "a calculated one from the Materials Project"}, "ground_state": {"method": "r²SCAN", "program": "dft", "energy_above_hull_meV_per_atom": 0}, "notes_on_the_results": {"notes": ["By their coarse meshes of k-points, the list's energies can be several meV off.", "Its Eu has a moment of about 6 μB, which marks it as trivalent, or nearly so. The real trivalent ion has no moment in its ground state, since its orbital moment, which is left out here, cancels its spin. r²SCAN also puts its one empty majority-spin 4f level at or just above the Fermi level, which closes any real gap or makes it far too narrow.", "The magnetic order is undecided, since the lowest states are too close to rank with confidence. One of them has opposed spins and no net moment, and the values are for another. The pairs that F bridges at over 140° are Eu–F–Eu at 5.10 Å (174°).", "This is the lowest state found from nine collinear starts. The list's distances and energies, per Eu, are from rougher runs with fewer k-points, on the structure relaxed from parallel spins. With the full k-points, and relaxed only where that promised a gain, the best other state lies 0.8 meV per Eu higher. The gap depends on the order: in r²SCAN and on the same k-points, another state, with opposed spins and no net moment, has a gap that is 0.09 eV wider. The list leaves out further states, from +2.8 up."]}}